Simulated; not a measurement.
{"defect": "a vacancy of O", "passivant": "2 N in place of 2 O beside it", "place": "0.1 Å into the In₀.₅Ga₀.₅As from interface 1, the upper cation-terminated (001) face of In₀.₅Ga₀.₅As under Al₂O₃", "stack": "Al₂O₃ on cation-terminated In₀.₅Ga₀.₅As(001)", "series": ["the passivants of one O vacancy (at O106, a vacancy of O) in a stack of Al₂O₃ on cation-terminated In₀.₅Ga₀.₅As(001), by the passivant"], "model": "The clean cell has 262 atoms and is 11.8 × 11.7 Å in the plane. It repeats 19 Å of In₀.₅Ga₀.₅As and 13 Å of amorphous Al₂O₃, with no vacuum. The cell is a periodic stack of 19 Å of In₀.₅Ga₀.₅As(001), at its own r²SCAN lattice in the plane, and 13 Å of amorphous Al₂O₃, of about 3.2 g/cm³. The alloy is ordered, with In and Ga in alternate planes that are normal to the interface. The channel's two faces have 19 In–O, 14 Ga–O and 2 Ga–H bonds. The film has just enough oxygen to close every shell. The learned potentials NEP89 and PET-MAD melted the film and cooled it over about 140 ps, with restraints that kept the faces' chosen bonds, the layers and a small dipole, and kept it from crystallising. It was chosen from several such quenches for a clean gap and a weak field in the channel, in r²SCAN. r²SCAN made and undid 12 defects in it, to let it settle, and relaxed its atoms and its period. A real interface has many local structures, and this is only one model. The disorder of so small a cell leaves a built-in field of about 0.5 V/nm in the film, in HSE06, which shifts its levels with depth.", "method": "Plane-wave PAW DFT in our DFT code, with waves that fade out about a cutoff of 510 eV and end at 561, the one k-point (¼, ¼, ¼) and 0.01 eV of Gaussian smearing. The meta-GGA r²SCAN and the screened hybrid HSE06 each relaxed all the atoms, at a fixed lattice. The learned potential PET-MAD, which knows no charge, relaxed 52 starts of the bare defect and 78 with the passivant, and proposed their forms. Rough neutral single points, and then the relaxed states' orbitals, suggested which charges could be stable with the Fermi level between about -1.6 and 2.5 eV on HSE06's scale below. No charge past ±4 was tried, nor past ±2 in a cell that differs from the clean one only by an O atom or an added H. r²SCAN relaxed the likeliest forms, and any that were built by rule, with the charge +2, +1, 0, −1 or −2 when bare and +2, +1, 0, −1 or −2 with the passivant. In each charge that the bare defect or the passivated one held, it also relaxed any new form among the lowest two that another learned potential found from those forms and 32 or more distortions. For the bare and the passivated defect that search had two rounds, whose starts and forms are counted together, repeats included. The second had more and other distortions, and handed up to twice as many forms to r²SCAN. HSE06 relaxed the lowest of them, and further starts. Each charge's lowest state was then solved again with a free spin and a search for lower electronic states. A charge counts only if it stays at the defect, and its periodic images are removed by this study's own solution of Komsa and Pasquarello's model for layered dielectrics. The single points are only of the charges that HSE06 holds. So small a cell can't show a shallow level. A layer's band edges are calculated apart, in the same functional on a k-mesh, and lined up by the potential at its inner atoms. They are the bulk material's, and lack a thin layer's confinement, though a monolayer's are those of the lone sheet. A crystal's have r²SCAN's shift from spin–orbit coupling, which nothing else has, and a glass's lie in the tails of its bands. No energy has vibrations or temperature.", "known_errors": "Against 10 measured activation energies of H₂'s reaction with dangling bonds and of the H's loss, with zero-point terms, HSE06 was 0.35 eV off on average (16% of their size). That missed our marks, but beat predicting no change between like cases. The others' mean misses were: HISS 0.36 eV (17%), r²SCAN 0.39 eV (18%). At the Si and Ge of a channel, its barriers counted from H₂ in the gas were on average 0.33 eV too low (21%), and its energies to free an H atom 0.48 eV too high (18%). Some of the measured barriers count from H₂ dissolved in the oxide, which could move that first error by 0.1 eV (6%) either way. Those are all in Si, SiGe, SiC or SiO₂, and no other material's, passivant's or step's energy was checked. r²SCAN's anharmonic X–H stretches were on average 2.6% from 12 measured ones, some of them on free surfaces. That failed our check, as it did no better between like cases than predicting no change. Against 10 measured levels of dangling bonds at Si and SiC under SiO₂, HSE06 was 0.58 eV off on average (28% of the gap). That failed our check, as it did no better between like cases than predicting no change. On Si its +1/0 levels were on average 0.31 eV too low (28%), and its 0/−1 levels 0.13 eV too high (12%). On SiC those of a C adatom over a second-layer C, which may not be the measured centre, were 2.01 eV too high (62%). Against 46 measured levels of main-group defects in bulk crystals, placed in the middle of such stacks' channels, HSE06 gave a value for 43, and was 0.13 eV off on average (7% of the gap). That missed our marks, but beat predicting no change between like cases. Against 24 measured levels of transition metals placed likewise, HSE06 was 0.18 eV off on average (13% of the gap). That passed our check. Against 9 measured levels in insulators, which are less surely assigned, HSE06 gave a value for 7, and was 0.54 eV off on average (8% of the insulator's calculated gap), mostly too low. That missed our marks, but beat predicting no change between like cases. Against 36 measured valence offsets at insulators, HSE06 was 0.73 eV off on average (36% of their size), mostly too low. That missed our marks, but beat predicting no change between like cases. HSE06's isotropic hyperfine couplings were a median of 22% from 9 measured ones. That missed our marks, but beat predicting no change between like cases. This stack's HSE06 barrier for holes from In₀.₅Ga₀.₅As into amorphous Al₂O₃, as a mean over its interfaces, is 0.50 eV (19%) under one laboratory's measurement. This stack's HSE06 barrier for electrons from the valence edge of In₀.₅Ga₀.₅As into amorphous Al₂O₃, as a mean over its interfaces, is 0.08 eV (2%) under the median of 2 laboratories' measurements. A 4×4 k-mesh moved r²SCAN's formation energies of seven defects by up to 0.03 eV (about 1%) in a stack on Si that is 12 Å wide, and a Si vacancy's by 0.18 eV (about 5%) in one of 11 Å. The search for forms had one round unless the method says two, and it can miss a lower one, above all in a glass. After one round, a harder search put some charge over 0.1 eV lower in r²SCAN in 18 of 70 random defects, by 0.55 eV on average (19% of those formation energies) and up to 1.3. After two, a third round did so in 8 of 50 others, by 0.47 eV on average (23% of those formation energies) and up to 1.0. A state with fewer than two unpaired electrons had our DFT code's light search for lower electronic states, and its standard one lowered none of 180 such states. In 139 defects, VASP's r²SCAN levels on the same structures differed by 0.02 eV on average (0.8% of the first layer's HSE06 gap). In 73 cases drawn at random, a wider search from another seed found a passivated form over 0.1 eV lower in r²SCAN for 21, by up to 3.44 eV (74% of its binding energy). In 69 cases, VASP's r²SCAN binding energy on the same structures differed by 0.03 eV on average (0.5%).", "notes": ["At a level outside the gap of In₀.₅Ga₀.₅As, one of the two charges would in time give its carrier to those bands. It stays at the defect here, since this thin cell's gap is wider or its own atoms hold it.", "With the passivant: In charge −1 the atoms ended in different forms in HSE06 and r²SCAN, so part of their difference is one of structure.", "With the passivant: The defect may have further levels in its own layer's wider gap, since a charge whose orbital lies in the bands of In₀.₅Ga₀.₅As can't be kept on it here."], "conventions": "Edges, levels and orbitals count from each functional's own valence edge of In₀.₅Ga₀.₅As, where that layer comes nearest to the bare defect. A built-in field makes that edge vary with depth, which moves any energy that changes the charge. A binding energy is what it takes to remove the passivant, and a reaction energy is negative where passivation gives energy off. An energy at an edge or at mid-gap has the Fermi level there in In₀.₅Ga₀.₅As, and each defect in its lowest held charge. Atoms keep their numbers in the clean stack, added ones follow those, and z runs across the layers. Each near atom is at its periodic image nearest the defect, so a bond may cross the cell's edge. An IAO charge is an atom's charge in our DFT code's intrinsic atomic orbitals.", "band_edges_eV": {"HSE06": {"In₀.₅Ga₀.₅As": {"valence": 0.0, "conduction": 0.52}, "amorphous Al₂O₃": {"valence": -2.36, "conduction": 3.08}}, "HISS": {"In₀.₅Ga₀.₅As": {"valence": 0.0, "conduction": 0.84}, "amorphous Al₂O₃": {"valence": -2.87, "conduction": 3.64}}, "TASK": {"In₀.₅Ga₀.₅As": {"valence": 0.0, "conduction": 0.83}, "amorphous Al₂O₃": {"valence": -1.89, "conduction": 4.22}}, "r²SCAN": {"In₀.₅Ga₀.₅As": {"valence": 0.0, "conduction": 0.19}, "amorphous Al₂O₃": {"valence": -1.74, "conduction": 2.63}}, "G₀W₀ from HSE06, in the bulk crystal, on HSE06's scale, with no like correction to the defect's levels": {"known_error": "G₀W₀'s edges aren't shown to be better than the hybrids'. It has no vertex terms or vibrations, its gap of Si is 1.41 eV, or 26% over the 1.12 measured at room temperature, and a start from r²SCAN made seven crystals' gaps 6 to 15% narrower.", "In₀.₅Ga₀.₅As": {"valence": -0.53, "conduction": 0.14}}}, "reaction_energy_at_mid-gap_eV": {"exchanging atoms with N₂ molecules and O₂ molecules": {"HSE06": 8.48, "HISS": 8.88, "r²SCAN": 8.48}}, "effect on the gap of In₀.₅Ga₀.₅As": {"bare, it is neutral across the gap; with the passivant, it is neutral across the gap": ["HSE06", "r²SCAN"], "bare, it is neutral across the gap; with the passivant, it has a deep level in the gap": ["HISS", "TASK"]}, "lowest_held_charges_as_the_Fermi_level_rises_through_that_gap": {"bare": {"HSE06": ["0"], "HISS": ["0"], "TASK": ["0"], "r²SCAN": ["0"]}, "passivated": {"HSE06": ["0"], "HISS": ["0", "−1"], "TASK": ["0", "−1"], "r²SCAN": ["0"]}}, "charge_transition_levels_eV": {"bare": {"+2/+1, which are never the lowest together in HSE06": {"HSE06": -0.18, "HISS": 0.02, "TASK": -0.48}, "+2/0": {"HSE06": -0.26, "HISS": -0.13, "TASK": -0.5, "r²SCAN": -0.49}, "+1/0, which are never the lowest together in HSE06": {"HSE06": -0.33, "HISS": -0.27, "TASK": -0.53}, "0/−1, which are never the lowest together in HSE06": {"HSE06": 2.84, "HISS": 3.2, "TASK": 3.03, "r²SCAN": 2.59}, "0/−2": {"HSE06": 2.01, "HISS": 2.33, "TASK": 2.06, "r²SCAN": 1.76}, "−1/−2, which are never the lowest together in HSE06": {"HSE06": 1.18, "HISS": 1.46, "TASK": 1.09, "r²SCAN": 0.94}}, "passivated": {"+2/+1, which are never the lowest together in HSE06": {"HSE06": -0.58, "HISS": -0.36, "TASK": -0.88}, "+2/0": {"HSE06": -0.62, "HISS": -0.42, "TASK": -0.86}, "+1/0, which are never the lowest together in HSE06": {"HSE06": -0.66, "HISS": -0.48, "TASK": -0.84, "r²SCAN": -0.78}, "0/−1": {"HSE06": 0.64, "HISS": 0.71, "TASK": 0.37, "r²SCAN": 0.34}}}, "agreement_of_the_functionals": {"all_give_the_reaction_with_the_elements_one_sign": true}, "bare_at_mid-gap_in_HSE06": [{"charge": "0", "net_spin_moment_mu_B": 0, "atoms": [{"atom": "Al177", "bonds_angstrom": {"O235": 1.756, "O149": 1.792, "O173": 1.823, "O116": 1.865}, "bond_angles_degrees": [104.0, 107.6, 108.5, 111.3, 112.4, 112.9], "iao_charge": 1.32, "iao_charge_in_the_clean_stack": 1.35}, {"atom": "Ga104", "bonds_angstrom": {"O116": 1.964, "As95": 2.439, "As96": 2.629, "In103": 2.658}, "bond_angles_degrees": [90.0, 92.0, 111.1, 118.0, 119.3, 127.9], "iao_charge": 0.27, "iao_charge_in_the_clean_stack": 0.61}, {"atom": "In103", "bonds_angstrom": {"O115": 2.137, "Ga104": 2.658, "As93": 2.69, "As92": 2.722}, "bond_angles_degrees": [100.7, 101.2, 107.2, 109.8, 114.8, 121.4], "iao_charge": 0.43, "iao_charge_in_the_clean_stack": 0.8}, {"atom": "In99", "bonds_angstrom": {"O105": 2.091, "O111": 2.201, "As89": 2.592, "As96": 2.745}, "bond_angles_degrees": [87.2, 95.4, 104.3, 110.6, 112.8, 142.1], "iao_charge": 0.84, "iao_charge_in_the_clean_stack": 0.95}, {"atom": "O184", "bonds_angstrom": {"Al202": 1.703, "Al207": 1.795, "Al143": 2.068}, "bond_angles_degrees": [87.8, 124.8, 133.3], "iao_charge": -0.91, "iao_charge_in_the_clean_stack": -0.9}, {"atom": "Al130", "bonds_angstrom": {"O139": 1.743, "O176": 1.768, "O229": 1.789, "O182": 1.877}, "bond_angles_degrees": [95.2, 100.2, 101.7, 108.5, 125.0, 129.0], "iao_charge": 1.39, "iao_charge_in_the_clean_stack": 1.35}, {"atom": "O167", "bonds_angstrom": {"Al241": 1.783, "Al138": 1.888, "In101": 2.315}, "bond_angles_degrees": [99.6, 111.8, 133.8], "iao_charge": -0.87, "iao_charge_in_the_clean_stack": -0.89}, {"atom": "O149", "bonds_angstrom": {"Al177": 1.792, "Al138": 1.839, "Al233": 1.967}, "bond_angles_degrees": [114.4, 116.5, 124.6], "iao_charge": -0.89, "iao_charge_in_the_clean_stack": -0.9}], "distances_across_the_defect_angstrom": {"Ga104–In103": 2.66, "Al177–Ga104": 3.23, "Al177–In103": 4.09}, "new_bonds_angstrom": {"In101–O167": 2.32, "In103–Ga104": 2.66, "Al143–O184": 2.07, "O149–Al177": 1.79, "O209–Al233": 2.03}, "broken_bonds_angstrom": {"In99–O184": 2.82, "Al130–O167": 2.78, "O149–Al241": 3.04, "O167–Al210": 2.34, "O176–Al252": 3.02}, "largest_move_of_a_host_atom_angstrom": {"within 5 Å": 1.08, "beyond": 0.94}, "included_correction_for_periodic_images_eV": -0.08}], "passivated_in_HSE06": [{"charge": "+2", "net_spin_moment_mu_B": 2, "atoms": [{"atom": "N263", "bonds_angstrom": {"Ga104": 1.873, "Al246": 1.946, "Al177": 1.962}, "bond_angles_degrees": [106.4, 115.9, 133.8], "iao_charge": -0.74}, {"atom": "N264", "bonds_angstrom": {"Al177": 1.886, "Al180": 1.939, "In101": 2.262}, "bond_angles_degrees": [96.9, 105.8, 142.9], "iao_charge": -0.71}, {"atom": "Al177", "bonds_angstrom": {"O149": 1.794, "O173": 1.817, "N264": 1.886, "N263": 1.962}, "bond_angles_degrees": [101.8, 106.3, 108.2, 109.5, 113.4, 117.6], "iao_charge": 1.22, "iao_charge_in_the_clean_stack": 1.35}, {"atom": "Ga104", "bonds_angstrom": {"N263": 1.873, "As95": 2.416, "As96": 2.458}, "bond_angles_degrees": [89.5, 131.4, 138.9], "iao_charge": 0.46, "iao_charge_in_the_clean_stack": 0.61}, {"atom": "In103", "bonds_angstrom": {"O115": 2.101, "As93": 2.563, "As92": 2.568}, "bond_angles_degrees": [113.3, 120.5, 123.0], "iao_charge": 0.69, "iao_charge_in_the_clean_stack": 0.8}, {"atom": "In99", "bonds_angstrom": {"O105": 2.074, "O111": 2.134, "As89": 2.588, "As96": 2.82}, "bond_angles_degrees": [85.8, 98.6, 105.9, 108.8, 115.1, 139.5], "iao_charge": 0.9, "iao_charge_in_the_clean_stack": 0.95}, {"atom": "O184", "bonds_angstrom": {"Al202": 1.716, "Al207": 1.807, "Al143": 2.058}, "bond_angles_degrees": [87.5, 121.9, 133.7], "iao_charge": -0.9, "iao_charge_in_the_clean_stack": -0.9}, {"atom": "Al130", "bonds_angstrom": {"O139": 1.739, "O176": 1.775, "O229": 1.784, "O182": 1.875}, "bond_angles_degrees": [95.3, 98.6, 100.6, 108.3, 128.4, 129.2], "iao_charge": 1.39, "iao_charge_in_the_clean_stack": 1.35}], "distances_across_the_defect_angstrom": {"Al177–Ga104": 3.53, "Ga104–In103": 3.99, "Al177–In103": 4.77}, "new_bonds_angstrom": {"In101–O167": 2.32, "In101–N264": 2.26, "Ga104–N263": 1.87, "Al143–O184": 2.06, "O149–Al177": 1.79, "Al177–N263": 1.96, "Al177–N264": 1.89, "Al180–N264": 1.94, "O209–Al233": 2.1, "Al246–N263": 1.95}, "broken_bonds_angstrom": {"In99–O184": 2.75, "Al130–O167": 2.76, "O149–Al241": 2.96, "O176–Al252": 2.97}, "largest_move_of_a_host_atom_angstrom": {"within 5 Å": 1.07, "beyond": 0.68}, "hirshfeld_spins": {"N264": 0.8, "N263": 0.63}, "hyperfine_couplings_MHz": [{"atom": "As95", "isotope": "As-75", "isotropic": 31.6, "principal_values": [9.4, 12.1, 73.3]}, {"atom": "Ga104", "isotope": "Ga-69", "isotropic": -64.8, "principal_values": [-70.7, -65.3, -58.5]}, {"atom": "N264", "isotope": "N-14", "isotropic": 12.8, "principal_values": [-7.3, -6.2, 51.9]}, {"atom": "N263", "isotope": "N-14", "isotropic": 15.3, "principal_values": [-2.0, -1.5, 49.5]}], "localised_orbitals": [{"eV": 0.2, "spin": "down", "filling": 0.0, "share_on_the_near_atoms": 0.8, "largest_shares": {"N263": 0.37, "N264": 0.15, "As95": 0.06}}, {"eV": 0.33, "spin": "down", "filling": 0.0, "share_on_the_near_atoms": 0.9, "largest_shares": {"N264": 0.55, "N263": 0.13}}, {"eV": 0.69, "spin": "up", "filling": 0.0, "share_on_the_near_atoms": 0.51, "largest_shares": {"In103": 0.27, "Ga104": 0.15, "As92": 0.06, "As93": 0.06}}], "included_correction_for_periodic_images_eV": 0.18}, {"charge": "+1", "net_spin_moment_mu_B": 1, "atoms": [{"atom": "N263", "bonds_angstrom": {"Ga104": 1.871, "Al246": 1.942, "Al177": 2.019}, "bond_angles_degrees": [111.7, 113.8, 131.8], "iao_charge": -0.71}, {"atom": "N264", "bonds_angstrom": {"Al177": 1.804, "Al180": 1.851, "In101": 2.117}, "bond_angles_degrees": [92.6, 103.5, 137.2], "iao_charge": -1.08}, {"atom": "Al177", "bonds_angstrom": {"N264": 1.804, "O149": 1.82, "O173": 1.837, "N263": 2.019}, "bond_angles_degrees": [103.0, 104.3, 109.7, 111.8, 112.4, 115.0], "iao_charge": 1.19, "iao_charge_in_the_clean_stack": 1.35}, {"atom": "Ga104", "bonds_angstrom": {"N263": 1.871, "As95": 2.415, "As96": 2.468}, "bond_angles_degrees": [90.2, 130.7, 138.8], "iao_charge": 0.46, "iao_charge_in_the_clean_stack": 0.61}, {"atom": "In103", "bonds_angstrom": {"O115": 2.093, "As92": 2.565, "As93": 2.572}, "bond_angles_degrees": [111.5, 120.7, 123.9], "iao_charge": 0.7, "iao_charge_in_the_clean_stack": 0.8}, {"atom": "In99", "bonds_angstrom": {"O105": 2.088, "O111": 2.138, "As89": 2.601, "As96": 2.819}, "bond_angles_degrees": [85.5, 98.3, 103.3, 109.0, 113.0, 142.6], "iao_charge": 0.89, "iao_charge_in_the_clean_stack": 0.95}, {"atom": "O184", "bonds_angstrom": {"Al202": 1.714, "Al207": 1.808, "Al143": 2.057}, "bond_angles_degrees": [87.2, 122.5, 133.3], "iao_charge": -0.9, "iao_charge_in_the_clean_stack": -0.9}, {"atom": "In101", "bonds_angstrom": {"N264": 2.117, "O113": 2.257, "O167": 2.376, "As90": 2.746, "As95": 2.916}, "iao_charge": 0.89, "iao_charge_in_the_clean_stack": 0.93}], "distances_across_the_defect_angstrom": {"Al177–Ga104": 3.55, "Ga104–In103": 3.95, "Al177–In103": 4.65}, "new_bonds_angstrom": {"In101–O167": 2.38, "In101–N264": 2.12, "Ga104–N263": 1.87, "Al143–O184": 2.06, "O149–Al177": 1.82, "Al177–N263": 2.02, "Al177–N264": 1.8, "Al180–N264": 1.85, "O209–Al233": 2.06, "Al246–N263": 1.94}, "broken_bonds_angstrom": {"In99–O184": 2.74, "In101–O108": 3.16, "Al130–O167": 2.77, "O149–Al241": 3.04, "O167–Al210": 2.31, "O176–Al252": 2.97}, "largest_move_of_a_host_atom_angstrom": {"within 5 Å": 1.08, "beyond": 0.69}, "hirshfeld_spins": {"N263": 0.66}, "hyperfine_couplings_MHz": [{"atom": "As95", "isotope": "As-75", "isotropic": 91.1, "principal_values": [54.0, 56.6, 162.6]}, {"atom": "Ga104", "isotope": "Ga-69", "isotropic": -139.8, "principal_values": [-151.5, -140.5, -127.4]}, {"atom": "N263", "isotope": "N-14", "isotropic": 30.5, "principal_values": [-5.6, -4.7, 101.7]}, {"atom": "In87", "isotope": "In-115", "isotropic": 52.7, "principal_values": [41.2, 42.9, 73.9]}], "localised_orbitals": [{"eV": -1.31, "spin": "up", "filling": 1.0, "share_on_the_near_atoms": 0.49, "largest_shares": {"N264": 0.36}}, {"eV": -1.31, "spin": "down", "filling": 1.0, "share_on_the_near_atoms": 0.51, "largest_shares": {"N264": 0.38}}, {"eV": 0.62, "spin": "down", "filling": 0.0, "share_on_the_near_atoms": 0.79, "largest_shares": {"N263": 0.46, "Ga104": 0.07}}, {"eV": 0.92, "spin": "up", "filling": 0.0, "share_on_the_near_atoms": 0.54, "largest_shares": {"In103": 0.27, "Ga104": 0.15, "As93": 0.07, "As92": 0.06}}, {"eV": 1.0, "spin": "down", "filling": 0.0, "share_on_the_near_atoms": 0.57, "largest_shares": {"In103": 0.23, "N263": 0.12, "Ga104": 0.11, "As93": 0.06}}], "included_correction_for_periodic_images_eV": 0.02}, {"charge": "0", "net_spin_moment_mu_B": 0, "atoms": [{"atom": "N263", "bonds_angstrom": {"Ga104": 1.874, "As95": 1.874, "Al246": 1.9}, "bond_angles_degrees": [100.7, 116.1, 143.2], "iao_charge": -0.92}, {"atom": "N264", "bonds_angstrom": {"Al177": 1.743, "Al180": 1.843, "In101": 2.152}, "bond_angles_degrees": [92.8, 109.3, 124.9], "iao_charge": -1.09}, {"atom": "Al177", "bonds_angstrom": {"O149": 1.74, "N264": 1.743, "O173": 1.762}, "bond_angles_degrees": [110.6, 123.1, 123.7], "iao_charge": 1.27, "iao_charge_in_the_clean_stack": 1.35}, {"atom": "Ga104", "bonds_angstrom": {"N263": 1.874, "As96": 2.462, "In103": 2.661}, "bond_angles_degrees": [103.9, 124.6, 130.2], "iao_charge": 0.37, "iao_charge_in_the_clean_stack": 0.61}, {"atom": "In103", "bonds_angstrom": {"O115": 2.135, "Ga104": 2.661, "As93": 2.671, "As92": 2.681}, "bond_angles_degrees": [103.2, 104.2, 104.6, 108.0, 115.5, 119.5], "iao_charge": 0.43, "iao_charge_in_the_clean_stack": 0.8}, {"atom": "As95", "bonds_angstrom": {"N263": 1.874, "Ga86": 2.58, "In101": 2.757, "In87": 2.907}, "bond_angles_degrees": [93.4, 98.7, 102.6, 112.0, 117.4, 132.5], "iao_charge": 0.35, "iao_charge_in_the_clean_stack": -0.19}, {"atom": "In99", "bonds_angstrom": {"O105": 2.094, "O111": 2.154, "As89": 2.564, "As96": 2.701}, "bond_angles_degrees": [85.8, 101.9, 105.6, 108.2, 110.4, 140.4], "iao_charge": 0.85, "iao_charge_in_the_clean_stack": 0.95}, {"atom": "O184", "bonds_angstrom": {"Al202": 1.703, "Al207": 1.803, "Al143": 2.028}, "bond_angles_degrees": [87.7, 126.0, 133.2], "iao_charge": -0.91, "iao_charge_in_the_clean_stack": -0.9}], "distances_across_the_defect_angstrom": {"Ga104–In103": 2.66, "Al177–Ga104": 4.05, "Al177–In103": 4.28}, "new_bonds_angstrom": {"As95–N263": 1.87, "In101–O167": 2.33, "In101–N264": 2.15, "In103–Ga104": 2.66, "Ga104–N263": 1.87, "Al143–O184": 2.03, "O149–Al177": 1.74, "Al177–N264": 1.74, "Al180–N264": 1.84, "O209–Al233": 2.13, "Al246–N263": 1.9}, "broken_bonds_angstrom": {"As95–Ga104": 2.89, "In99–O184": 2.91, "In101–O108": 3.2, "Al130–O167": 2.76, "O149–Al241": 3.16, "O167–Al210": 2.41, "O176–Al252": 2.99}, "largest_move_of_a_host_atom_angstrom": {"within 5 Å": 1.45, "beyond": 0.69}, "included_correction_for_periodic_images_eV": -0.07, "near_atoms_angstrom": {"N263": [1.76, 0.74, -0.45], "Ga104": [1.65, -1.06, -0.94], "Al177": [-0.67, 0.35, 2.05], "N264": [-1.93, 0.66, 0.89], "As95": [0.62, 1.52, -1.73], "O173": [-0.19, -1.27, 2.56], "In101": [-1.46, 2.47, -0.19], "In103": [-0.41, -2.74, -0.9], "Al246": [2.86, 1.14, 1.04], "O209": [2.16, 0.1, 2.48], "O149": [-0.12, 1.53, 3.2], "In87": [-0.88, -0.28, -3.44], "O115": [-1.04, -3.59, 0.95], "As92": [-2.6, -1.91, -2.22], "O167": [-0.71, 3.58, 1.72], "Al180": [-3.63, 1.25, 1.31], "O256": [2.14, 2.7, 2.2], "O162": [4.1, -0.2, 0.97], "Al207": [3.65, -1.08, 2.51], "O113": [-3.41, 2.96, 0.81], "As96": [3.35, -2.25, -2.28], "Ga86": [1.94, 2.54, -3.7], "O112": [-4.88, 0.45, 0.33], "O109": [4.3, 2.28, 1.05], "O211": [-4.23, 1.12, 3.03], "As93": [0.47, -4.82, -2.32], "O184": [4.63, -2.37, 1.72], "Al143": [5.73, -0.89, 0.86], "O105": [-5.71, -1.78, -0.6], "In99": [5.18, -3.62, -0.85], "Al202": [5.04, -3.88, 2.39], "O111": [5.34, -4.8, 0.94], "As89": [-5.2, -4.95, -2.49]}}, {"charge": "−1", "net_spin_moment_mu_B": 1, "atoms": [{"atom": "N263", "bonds_angstrom": {"Al246": 1.909, "Ga104": 1.915, "Al177": 1.982}, "bond_angles_degrees": [113.5, 114.2, 125.1], "iao_charge": -0.72}, {"atom": "N264", "bonds_angstrom": {"Al177": 1.814, "Al180": 1.855, "In101": 2.08}, "bond_angles_degrees": [94.2, 110.3, 135.7], "iao_charge": -1.05}, {"atom": "Al177", "bonds_angstrom": {"N264": 1.814, "O149": 1.826, "O173": 1.872, "N263": 1.982}, "bond_angles_degrees": [104.1, 104.1, 110.3, 111.8, 112.3, 113.8], "iao_charge": 1.18, "iao_charge_in_the_clean_stack": 1.35}, {"atom": "Ga104", "bonds_angstrom": {"N263": 1.915, "As95": 2.493, "As96": 2.596, "In103": 2.642}, "bond_angles_degrees": [87.2, 94.5, 109.2, 115.4, 119.7, 131.0], "iao_charge": 0.23, "iao_charge_in_the_clean_stack": 0.61}, {"atom": "In103", "bonds_angstrom": {"O115": 2.126, "Ga104": 2.642, "As93": 2.702, "As92": 2.719}, "bond_angles_degrees": [100.8, 102.7, 108.9, 109.4, 112.4, 121.0], "iao_charge": 0.45, "iao_charge_in_the_clean_stack": 0.8}, {"atom": "In99", "bonds_angstrom": {"O105": 2.106, "O111": 2.174, "As89": 2.6, "As96": 2.732}, "bond_angles_degrees": [86.5, 97.3, 103.9, 108.3, 111.6, 143.5], "iao_charge": 0.84, "iao_charge_in_the_clean_stack": 0.95}, {"atom": "O184", "bonds_angstrom": {"Al202": 1.703, "Al207": 1.798, "Al143": 2.033}, "bond_angles_degrees": [88.2, 126.2, 131.8], "iao_charge": -0.91, "iao_charge_in_the_clean_stack": -0.9}, {"atom": "In101", "bonds_angstrom": {"N264": 2.08, "O113": 2.389, "As90": 2.658, "As95": 2.74}, "bond_angles_degrees": [74.8, 84.7, 93.4, 105.3, 147.0, 175.9], "iao_charge": 0.79, "iao_charge_in_the_clean_stack": 0.93}], "distances_across_the_defect_angstrom": {"Ga104–In103": 2.64, "Al177–Ga104": 3.27, "Al177–In103": 4.09}, "new_bonds_angstrom": {"In101–N264": 2.08, "In103–Ga104": 2.64, "Ga104–N263": 1.91, "Al143–O184": 2.03, "O149–Al177": 1.83, "Al177–N263": 1.98, "Al177–N264": 1.81, "Al180–N264": 1.85, "O209–Al233": 2.05, "Al246–N263": 1.91}, "broken_bonds_angstrom": {"In99–O184": 2.87, "In101–O108": 3.56, "O149–Al241": 3.03, "O167–Al210": 2.45, "O176–Al252": 2.73}, "largest_move_of_a_host_atom_angstrom": {"within 5 Å": 1.19, "beyond": 0.7}, "hirshfeld_spins": {"N263": 0.66, "As95": 0.11}, "hyperfine_couplings_MHz": [{"atom": "As95", "isotope": "As-75", "isotropic": 144.8, "principal_values": [102.6, 107.4, 224.3]}, {"atom": "Ga104", "isotope": "Ga-69", "isotropic": -129.7, "principal_values": [-133.9, -131.2, -123.8]}, {"atom": "In103", "isotope": "In-115", "isotropic": 125.8, "principal_values": [121.6, 122.1, 133.7]}, {"atom": "N263", "isotope": "N-14", "isotropic": 32.8, "principal_values": [-2.9, -2.0, 103.3]}], "localised_orbitals": [{"eV": -0.24, "spin": "up", "filling": 1.0, "share_on_the_near_atoms": 0.4, "largest_shares": {"In103": 0.1, "Ga104": 0.09, "As92": 0.06, "As96": 0.06}}, {"eV": 1.36, "spin": "down", "filling": 0.0, "share_on_the_near_atoms": 0.81, "largest_shares": {"N263": 0.55, "As95": 0.09}}], "included_correction_for_periodic_images_eV": 0.05}], "higher_forms_with_the_passivant": {"charge 0": {"HSE06": [{"eV_higher": 0.04, "net_spin_moment_mu_B": 0, "new_bonds_angstrom": {"As95–N263": 2.0, "In101–O167": 2.34, "In101–N264": 2.13, "In103–Ga104": 2.62, "Ga104–N263": 1.93, "Al143–O184": 2.03, "O149–Al177": 1.82, "Al177–N263": 2.28, "Al177–N264": 1.79, "Al180–N264": 1.84, "O209–Al233": 2.09, "Al246–N263": 1.98}, "broken_bonds_angstrom": {"In99–O184": 2.84, "In101–O108": 3.26, "Al130–O167": 2.76, "O149–Al241": 3.05, "O167–Al210": 2.39, "O176–Al252": 2.96}}], "r²SCAN": [{"eV_higher": 0.57, "net_spin_moment_mu_B": 0, "new_bonds_angstrom": {"In101–O167": 2.45, "In101–N264": 2.13, "Ga104–N263": 1.81, "Al143–O184": 2.05, "O149–Al177": 1.84, "Al177–N263": 1.92, "Al177–N264": 1.83, "Al180–N264": 1.85, "O209–Al233": 2.01, "Al246–N263": 1.85}, "broken_bonds_angstrom": {"In99–O184": 2.74, "In101–O108": 3.14, "Al130–O167": 2.76, "O149–Al241": 3.02, "O176–Al252": 2.95}}, {"eV_higher": 1.88, "net_spin_moment_mu_B": 0, "new_bonds_angstrom": {"In101–N263": 2.35, "In101–N264": 2.37, "In103–Ga104": 2.67, "Ga104–N263": 1.97, "O113–N264": 1.64, "Al143–O184": 1.95, "O149–Al177": 1.77, "Al177–N263": 1.9, "Al177–N264": 2.01, "Al180–N264": 1.9, "O209–Al233": 2.07, "Al246–N263": 1.91}, "broken_bonds_angstrom": {"In99–O184": 3.0, "In101–O113": 2.93, "Al130–O167": 2.61, "O134–Al210": 2.45, "O149–Al241": 3.03, "O176–Al252": 3.01}}]}}, "charges_tried_and_not_held_with_the_passivant": {"HSE06": {"+3": "a hole lay in the stack's own filled states, wholly or in part", "−2": "the charge or a change of bonds went elsewhere in the stack"}, "r²SCAN": {"+2": "a hole lay in the stack's own filled states, wholly or in part", "−2": "the charge or a change of bonds went elsewhere in the stack"}}, "run_times": ["r²SCAN relaxation in our DFT code, 25 runs (261 to 262 atoms): 176 to 4,405 s each on 16 vCPUs (AMD EPYC, Intel Xeon, Intel Xeon 6975P-C, Intel Xeon Platinum 8259CL).", "search of the defect's forms with the learned potential PET-MAD, 4 runs (261 atoms): 424 to 593 s each on 16 vCPUs (AMD EPYC, Intel Xeon).", "r²SCAN single point with a search for lower states in our DFT code, 5 runs (261 to 262 atoms): 114 to 734 s each on 32 vCPUs (AMD EPYC, Intel Xeon).", "r²SCAN rough single points on the proposed forms in our DFT code, 9 runs (261 atoms): 137 to 534 s each on 16 vCPUs (AMD EPYC, AMD EPYC 9755, Intel Xeon, Intel Xeon 6975P-C).", "relaxations with a learned potential, and not DFT, 14 runs (261 atoms): 5 to 27 s each on one shared H100.", "HSE06 relaxation in our DFT code, 8 runs (261 to 262 atoms): 321 to 1,384 s each on 32 vCPUs (AMD EPYC, AMD EPYC 9755).", "HSE06 single point with a search for lower states in our DFT code (262 atoms): 55 s on one H200.", "HSE06 single point with a search for lower states in our DFT code, 9 runs (261 atoms): 54 to 128 s each on one H100.", "HISS single point with a search for lower states in our DFT code, 10 runs (261 to 262 atoms): 68 to 139 s each on one H100.", "TASK single point with a search for lower states in our DFT code, 6 runs (261 to 262 atoms): 143 to 269 s each on 32 vCPUs (AMD EPYC, Intel Xeon).", "r²SCAN relaxation in our DFT code, 38 runs (261 to 262 atoms): 14 to 44 s each on one H100.", "r²SCAN single point with a search for lower states in our DFT code, 3 runs (261 atoms): 15 to 20 s each on one H100.", "HSE06 relaxation in our DFT code, 9 runs (261 atoms): 22 to 126 s each on one H100.", "TASK single point with a search for lower states in our DFT code, 4 runs (261 atoms): 16 to 36 s each on one H100."]}